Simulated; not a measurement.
{"formula": "Cu2SiSe3", "space_group": "Imm2", "property": "orbital make-up of the electronic states", "method": {"name": "r²SCAN, with Löwdin's projections of the states", "program": "our DFT code", "known_error": "In our tests on 61 crystals, our DFT code and VASP agreed within 0.05 eV on a centre and 1 point on a share nine times in ten, but another choice of orbitals often changes a share by 10 to 60% of itself, and typically moves a centre by 0.1 eV, or by 0.3 for an early metal's d and 0.7 for a metal's p."}, "notes": ["Our DFT code projects the states on free atoms' orbitals, made orthogonal by Löwdin's method, and our own script averages over energy, so counts and shares are approximate.", "A shell's centre is the mean energy of the middle 80% of its filled states, over all its element's atoms, and its marks are the means around their 10% and 90% points. Its count includes its share of the bonds, so a formally empty shell has one too.", "Energies are from the Fermi level, and states are counted down to −12 eV, or −17 for Si 3p and Se 4p. A shell may have gaps between its marks, so its centre is a mean and needn't be a level. Weight in a distant band can pull a mark far out, and the centre too.", "Densities of states are of both spins, and are converged to about 5%, except beside narrow peaks and in dips. Those at the Fermi level are averaged over about 0.1 eV, so beside a steep edge they take in its tail.", "The rest of the states lies in shells that aren't named, such as most elements' outer s, or in no orbital, as between the atoms. Most metals' empty p shells aren't projected on, so their neighbours' counts and shares take in part of that weight.", "These states are calculated without spin–orbit coupling, which would split Se 4p.", "The remaining notes are on the crystal's structure and ground state.", "r²SCAN puts Cu's and Ag's filled d levels too high, so such a compound's gap is typically 0.6 to 1.1 eV too narrow, and can close."], "structure": {"cell": {"a": 3.888, "b": 11.549, "c": 5.536}, "sites": [["Cu", "4d", 0, 0.3357, 0], ["Si", "2a", 0, 0, 0.034], ["Se", "2b", 0, 0.5, 0.2715], ["Se", "4d", 0, 0.1655, 0.2514]], "relaxed_in": "r²SCAN", "starting_structure": "a calculated one from the Open Quantum Materials Database"}, "values": {"filled_shells": {"Cu 3d": {"electrons_per_atom": 9.8, "centre_eV": -2.27, "lower_mark_eV": -4.1, "upper_mark_eV": -1.2}, "Si 3p": {"electrons_per_atom": 2.3, "centre_eV": null, "lower_mark_eV": null, "upper_mark_eV": -2.4}, "Se 4p": {"electrons_per_atom": 4.6, "centre_eV": -4.37, "lower_mark_eV": -6.9, "upper_mark_eV": -1.2}}, "states_at_the_fermi_level_per_eV_per_atom": 0.054, "mean_states_per_eV_per_atom_in_ranges_from_the_fermi_level": {"−1.5 to 0 eV": 0.62, "−0.3 to 0 eV": 0.1, "0 to 0.3 eV": 0.051, "0 to 1.5 eV": 0.083}, "shares_at_the_fermi_level_percent": {"Se 4p": 45, "Cu 3d": 33, "Si 3p": 11, "the rest": 12}, "states_at_the_fermi_level_per_eV_per_atom_of_its_element": {"Cu 3d": 0.053, "Si 3p": 0.035, "Se 4p": 0.048}}, "ground_state": {"method": "r²SCAN", "program": "our DFT code", "energy_above_hull_meV_per_atom": 27, "magnetic_order": "none"}, "notes_on_the_results": {"notes": ["Part of Si 3p lies far down, among the s bands, which pull its lower mark down to −14.6 eV, and can pull its centre too, which comes out at −6.88 eV, so neither is given as a value.", "Within 1.5 eV of the Fermi level the density of states, per eV and atom and averaged over about 0.1 eV, is highest (1.15) at the lower end of that range. Within 1.5 eV of the Fermi level it is lowest (0.038) at +0.05 eV.", "The remaining notes are on the crystal's structure and ground state.", "Another structure of this formula, one from the Materials Project in space group Cc, lies 8 meV per atom below the crystal."]}, "run_times": {"this_property": ["Our DFT code, r²SCAN single point with density of states (6 atoms, 10×10×10 k-mesh, 18×18×18 k-mesh for the density of states): 52 s on 16 vCPUs (AMD EPYC)."]}}